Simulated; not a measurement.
{"step": "CH2CNH* → CH2CN* + H*", "face": "NiSi₂(111)", "about": "Part of a network of reactions for the thermal atomic layer deposition of NiSi2 on itself. The slab was cut from the crystal at rev-vdW-DF2's lattice (a = 5.437 Å), and is 10.9 Å thick, with its lowest 50% of atoms held and Si outermost. In rev-vdW-DF2 it had the lowest surface energy of 18 endings of 9 low-index faces that aren't polar, each in its smallest cell, at chemical potentials midway between those of the film's equilibria with its two neighbouring solids. In rev-vdW-DF2's tests of this slab with Cl, CO and an adatom, a finer k-mesh than the energies' moved an energy of adsorption by up to 0.02 eV (2.5%), a wider cell (where the site was the same) by 0.009 eV (1.1%), and more held layers by 0.01 eV (1.2%), where the percentages are of those energies' mean size.", "method": "Plane-wave PAW DFT in our DFT code. rev-vdW-DF2 made the structures and vibrations, from starts that learned potentials proposed, and r²SCAN+rVV10, optB88-vdW and RPBE are single points on those structures. optB88-vdW is close kin to rev-vdW-DF2, so their agreement shows little, and RPBE has no dispersion, so it binds large fragments too weakly. A star marks what is adsorbed. Each fragment is alone in its cell on a clean face, where a film that grows is crowded and rough. Energies are electronic, with no zero-point energy unless they say so. The slab is Ni36Si72, with its lowest 54 atoms held, in a cell of 1.15 nm² by 27.5 Å, with a dipole correction. Its k-mesh is 2×2 shifted for structures and 3×3 shifted for energies, which are extrapolated from a Gaussian smearing of 0.2 eV. Each energy had a search for lower electronic states. rev-vdW-DF2's also tested for a magnet, and the other methods have spin only where it found one. Wavenumbers are with the slab held still, so by the reduced mass the stretch of a bond to one of its atoms is too low, by up to about half where that atom is much the lighter. Reactants and products are each at their lowest found, and apart, from runs that aren't among those timed here. Free molecules and solids were relaxed in rev-vdW-DF2 too, in cells and meshes of their own, and each method has one cutoff for them and the slab. Atoms count as bonded within 1.22 times the sum of their covalent radii plus 0.1 Å, and hollows of different stacking aren't told apart.", "search": "The learned potential PET-MAD began 18 scans and 40 guesses with the bonds half made, and refined the lowest, which it also tried at 24 other places. Another learned potential climbed from 32 copies of the lowest tops. DFT tried 2 of the lowest paths, and a lower one may exist. Moves between sites and conformers are taken to be faster than the step. One calculator jumped between all these structures, which is the likely cause of any warning on its trajectory's energy.", "known_errors": ["Against 15 barriers of small molecules on Ru, Rh, Ir and NiAl, derived from measurements (three are those of functionals that match molecular beams, one of them RPBE), the mean absolute error was 0.41 eV (46% of the mean size) in rev-vdW-DF2, 0.50 (55%) in r²SCAN+rVV10, 0.35 (39%) in optB88-vdW and 0.16 (18%) in RPBE. On average rev-vdW-DF2 put the 7 from the gas 0.56 eV (77%) too low, the 5 splittings on the surface 0.29 eV (31%) too low and the 3 recombinations 0.28 eV (22%) too high. In rev-vdW-DF2, 29 differences between them of over 0.2 eV (0.87 on average) were 58% off, and 86% had the right sign. So rev-vdW-DF2 missed our pass mark (0.2 eV and 25%, with differences under 50% off and 85% right in sign). RPBE met it. Trends between faces are barely tested. No measured case had a halogen, a precursor or a large ligand, or was on Mo or a silicide.", "A random 162 steps were searched again on PET-MAD alone, about three times as hard and from another seed. In rev-vdW-DF2 its top was over 0.1 eV lower (about 14% of a typical barrier) in 24, and that much higher in 11. Only 10 of the lower ones were converged saddles that lead to the products, and those were at most 0.5 eV lower.", "As a test of the program alone, VASP made r²SCAN+rVV10 single points on the same structures for 1099 steps of smaller fragments without spin. Its barriers differed from our DFT code's by a mean 0.004 eV (0.6% of their mean size), and by at most 0.03."], "outcome": "The top is a saddle that was converged on DFT's forces, with a negative curvature along its mode. DFT relaxations from its two sides gave the structures before and after it. Those could stop at 0.05 eV/Å, so either may be a shelf and no true minimum.", "top_above_the_reactants_eV": {"rev-vdW-DF2": 1.57, "r²SCAN+rVV10": 1.7, "optB88-vdW": 1.52, "RPBE": 1.5, "range": "0.20 eV, 13% of their mean size (0.18 eV without RPBE)"}, "top_above_the_free_molecule_eV": {"rev-vdW-DF2": -0.45, "r²SCAN+rVV10": -0.55, "optB88-vdW": -0.47, "RPBE": 0.37, "range": "0.92 eV, 200% of their mean size (0.10 eV without RPBE)", "signs": "differ, but only by RPBE's"}, "reaction_energy_eV": {"rev-vdW-DF2": 0.42, "r²SCAN+rVV10": 0.38, "optB88-vdW": 0.31, "RPBE": 0.18, "range": "0.24 eV, 74% of their mean size (0.11 eV without RPBE)", "signs": "agree"}, "rates": {"about": "By transition-state theory, at kT/h over the highest in free energy of the top and the two sides, with no tunnelling, diffusion or count of equivalent paths. Where two fragments meet, a constant is per site, and is to be multiplied by both coverages. The adsorbate's atoms vibrate harmonically on a rigid slab, with imaginary modes and those under 50 cm⁻¹ raised to that, which understates the entropy of what is loosely bound.", "°C": [200, 300, 400], "forward": {"rev-vdW-DF2_zero_point_change_to_the_top_eV": -0.18, "rev-vdW-DF2_prefactor_over_the_top_at_300_°C_per_s": "4.0e+13", "log10_rate_constant_per_s": {"rev-vdW-DF2": [-1.3, 1.4, 3.3], "r²SCAN+rVV10": [-2.7, 0.2, 2.3], "optB88-vdW": [-0.7, 1.8, 3.7], "RPBE": [-0.6, 1.9, 3.8], "range": [2.1, 1.7, 1.5], "range_without_RPBE": [2.0, 1.6, 1.4]}}, "backward": {"rev-vdW-DF2_zero_point_change_to_the_top_eV": -0.06, "rev-vdW-DF2_prefactor_over_the_top_at_300_°C_per_s": "3.8e+12", "log10_rate_constant_per_s": {"rev-vdW-DF2": [0.9, 3.0, 4.4], "r²SCAN+rVV10": [-0.9, 1.4, 3.1], "optB88-vdW": [0.3, 2.4, 4.0], "RPBE": [-0.9, 1.5, 3.1], "range": [1.8, 1.6, 1.3], "range_without_RPBE": [1.8, 1.6, 1.3]}}, "from_the_gas": {"about": "Of an ideal gas that is trapped at every collision, and then either leaves or takes this step, on 15 sites a nm².", "collisions_per_site_and_s_at_10_Pa": [13000.0, 11000.0, 11000.0], "log10_chance_per_collision": {"rev-vdW-DF2": [-0.1, -0.4, -0.8], "r²SCAN+rVV10": [0.0, -0.1, -0.3], "optB88-vdW": [0.0, -0.3, -0.7], "RPBE": [-8.0, -7.4, -6.9], "range": [8.0, 7.3, 6.6], "range_without_RPBE": [0.1, 0.3, 0.5]}}}, "in_rev-vdW-DF2": {"apart": {"CH2CNH*": "C to 1 Si; C to 1 Ni and 1 Si; N to 1 Si", "CH2CN*": "C to 1 Si; N to 1 Si", "H*": "H to 1 Si"}, "along_the_path": {"before": {"eV_against_the_top_on_the_structures_mesh": -0.96, "parting_N5–H6_Å": 1.03, "bonded": "C to 1 Si; N to 1 Ni and 1 Si"}, "top": {"eV_against_the_top_on_the_structures_mesh": 0.0, "parting_N5–H6_Å": 1.49, "bonded": "C to 1 Si; N to 1 Ni and 1 Si; H to 1 Si"}, "after": {"eV_against_the_top_on_the_structures_mesh": -0.68, "parting_N5–H6_Å": 2.8, "bonded": "C to 1 Si; N to 1 Ni and 1 Si; H to 1 Si"}}, "at_the_top": {"bonds_to_the_slab_Å": {"C4–Si(s)": [1.93], "N5–Si(s)": [1.79], "N5–Ni(s)": [2.1], "H6–Si(s)": [1.68]}, "own_bonds_Å": {"C1–H2": 1.09, "C1–H3": 1.09, "C1–C4": 1.34, "C4–N5": 1.43}, "bader_charge_e": -1.7, "bader_charges_e": {"C1": -0.04, "H2": 0.04, "H3": 0.04, "C4": -0.29, "N5": -1.37, "H6": -0.09}, "work_function_eV": {"clean": 4.74, "with_it": 4.58}, "d_band_centre_of_the_bonded_atoms_when_clean_eV": -2.67, "largest_move_of_a_slab_atom_Å": 0.21, "wavenumbers_cm-1": "1285i 56 183 282 331 387 477 586 676 860 878 957 1077 1222 1361 1564 3033 3128", "structure_Å": "C1 0.00 0.00 2.81; H2 0.77 0.11 3.57; H3 -0.96 -0.42 3.10; C4 0.23 0.36 1.53; N5 1.43 0.98 1.08; H6 1.27 2.46 1.21; Si(s) -0.95 0.21 0.01; Ni(s) 0.94 1.36 -0.93; Si(s) 2.76 0.26 0.13; Si(s) 0.92 3.61 0.03"}}, "notes": ["No barrier was sought between the gas and its adsorbed state."], "run_times": ["a search for a fragment's poses with the learned potential PET-MAD (114 atoms): 562 s on 16 vCPUs (AMD EPYC).", "a search for a step's saddles with the learned potential PET-MAD (114 atoms): 1,300 s on 16 vCPUs (AMD EPYC).", "rev-vdW-DF2 search for a saddle and its ends in our DFT code, with the learned potential PET-MAD choosing the steps (114 atoms): 1,478 s on 16 vCPUs (Intel Xeon).", "rev-vdW-DF2 relaxation of a slab in our DFT code (108 atoms): 33 s on 16 vCPUs (AMD EPYC).", "rev-vdW-DF2 single point on a slab in our DFT code, with a search for lower electronic states, 3 runs (108 to 114 atoms): 26 to 524 s each on 16 vCPUs (AMD EPYC).", "r²SCAN+rVV10 single point on a slab in our DFT code, with a search for lower electronic states, 2 runs (108 to 114 atoms): 128 to 288 s each on 16 vCPUs (AMD EPYC, Intel Xeon).", "optB88-vdW single point on a slab in our DFT code, with a search for lower electronic states, 2 runs (108 to 114 atoms): 47 to 52 s each on 16 vCPUs (AMD EPYC).", "RPBE single point on a slab in our DFT code, with a search for lower electronic states, 2 runs (108 to 114 atoms): 45 to 67 s each on 16 vCPUs (AMD EPYC, Intel Xeon).", "searches for saddles and their ends with a learned potential, and not DFT (114 atoms): 19 s on one shared H100.", "rev-vdW-DF2 force constants of an adsorbate by finite differences in our DFT code (114 atoms): 577 s on 16 vCPUs (AMD EPYC)."]}